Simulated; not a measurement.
{"reaction": "[VO₂(H₂O)₄]⁺ + C₆H₈O₇ ⇌ [VO(C₆H₇O₇)(OH)(H₂O)]⁺ + 3 H₂O", "what": "Exchange of hydroxide, oxide or water for C₆H₈O₇, to give V(V) with 1 × citrate, at a net charge of +1", "ligand": {"name": "citrate", "as_a_neutral_molecule": "C₆H₈O₇", "SMILES_without_its_movable_protons,_and_with_its_donors_numbered": "[O-:1]C(CC([O-:4])=[O:5])(CC([O-:6])=[O:7])C([O-:2])=[O:3]"}, "about": "An equilibrium in water at 25 °C and infinite dilution, of the sort that decides what wet etches, cleans and polishes dissolve and keep in solution. A complex here has one central atom, and is given in its lowest form found, with whatever number of bound waters that has. Ions and ligands are crossed to fill series, so many of these species would really precipitate, polymerise or react further, or form too slowly to be seen, and none of that is considered.", "series": ["Exchange of hydroxide, oxide or water for C₆H₈O₇, to give M(V) with 1 × citrate, at a net charge of +1", "Exchange of hydroxide, oxide or water for L, with a charge of 0, to give V(V) with 1 × L, at a net charge of +1", "Exchange of hydroxide, oxide or water for C₆H₈O₇, to give V(V) with n × citrate, at a net charge of +1", "Exchange of hydroxide, oxide or water for C₆H₈O₇, to give V(V) with 1 × citrate, at a net charge of q"], "method": {"solvent": "There are two models of the water, both inside a continuum. The fuller one gives each solute 12 explicit outer waters, beyond any that are bound to its centre. The other has no outer waters. The continuum has no hydrogen bonds, and hydrates small or highly charged ions too weakly, so without outer waters a reaction that neutralises charge is often too favourable by many powers of ten.", "structures": "The learned potential OrbMol-v2, with a cheap continuum and corrections from DFT, searched the number of bound waters, the donors, the protons' places, the shape and the conformation. The lowest forms were then relaxed in B3LYP-D4 by PySCF, in C-PCM water with SMD's radii, with def2-SVP on H to F, def2-TZVP on heavier atoms (less the main groups' f functions), and diffuse functions on N, chalcogens and halogens. They were ranked by their free energy in ωB97M-V, the main method, less 8 kJ/mol for each bound water, which is our estimate of its gain from outer waters. The lowest was given outer waters, as were any close second and any likely form with one or two more bound waters, which may last only among outer ones. The lowest of those was then taken, by that method and the potential's vibrations, or by DFT's own where those were in doubt. It's used in every method. The model with no outer waters uses the form from which that cluster was begun, which needn't be its own lowest. Except under its clusters, a species is described below as it is with no outer waters.", "outer_waters": "The learned potential searched about 250 arrangements of the outer waters on that form, and B3LYP-D4 relaxed the whole of the likeliest cluster in which the solute keeps its protons and ligands. Its vibrations are from one-sided differences of DFT's forces, less the potential's estimate of their anharmonic error. A solute X has the chemical potential of X(H₂O)₁₂, less that of (H₂O)₁₂ at a twelfth of the liquid's concentration. One minimum so stands for the liquid's many arrangements. Bound waters may come off as it relaxes, which leaves more than 12 outer ones, and those further ones are subtracted at water's own chemical potential. The solute's conformation isn't searched again among the waters, so it may keep an inner hydrogen bond that they would really open. A free ligand, or an ion with only water's ligands, usually has the mean of two or three independent searches. Any CCSD(T) value with outer waters is ωB97M-V's, plus what CCSD(T) changes in the reaction without them, in which each proton is for this counted as H₃O⁺ less H₂O. There is none if a species has another form among the waters.", "free_energies": "All methods share the terms for nuclear motion: a rigid rotor with B3LYP-D4's unscaled harmonic vibrations, from differences of its forces, with Grimme's free-rotor entropy for modes under about 100 cm⁻¹. Small imaginary wavenumbers, which waters' nearly free turns often give, count as real. The terms include the spin's multiplicity and the symmetry number, which for a complex and its clusters is that of its donors on the nearest ideal polyhedron, halved if it's chiral and its ligand isn't. A linear complex has the whole molecule's, if that is larger. Other forms, conformers and orbital degeneracy aren't counted. Solutes are at 1 mol/L, and water is the pure liquid.", "stand_ins": "So it searched again, with a closed-shell element standing in for the centre, for the outer waters of [VO₂(H₂O)₄]⁺, and for the outer waters of [VO(C₆H₇O₇)(OH)(H₂O)]⁺. DFT relaxed both results with the real element, and the second was taken if it was clearly lower or a new form.", "open_forms": "Where one of the free ligand's lowest forms was closed by a hydrogen bond from an acidic OH, its open conformers were searched too, and the lowest was also given outer waters, unless it lay far higher.", "energies": "Final energies are single points by PySCF, in the def2-TZVPD basis with density fitting, in SMD's continuum of water at 25 °C, with SMD18's radii for Br and I and at least 2 Å for each metal. Elements past Kr have def2's scalar-relativistic core potentials, and there is no other relativity, no spin–orbit coupling and no counterpoise correction. The second continuum is C-PCM, with 1.2 times the van der Waals radii (1.32 Å for H, and at least 2.4 Å for metals) and no surface tensions. The values in a vacuum are on the same structures. There most ions with two or more negative charges don't bind their last electrons, which only the basis holds in.", "water": "With outer waters, a water molecule's chemical potential is the step from (H₂O)₁₂ to (H₂O)₁₃, by the means of about 16 searches of each. Without them, it's that of one molecule in the continuum, at 55.34 mol/L.", "properties": "Charges, spins and Wiberg's bond orders are of ωB97M-V's orbitals in SMD, in intrinsic atomic orbitals that are built on the free atoms' Hartree–Fock orbitals. The frontier levels are that calculation's too, where the lowest empty one is often a diffuse state, and the dipole is about the centre of mass.", "tests": "Of 464 species that were searched again with twice the starts, 13 came out over 14 kJ/mol lower with outer waters, which is 2.5 powers of ten in a constant, and 13 as much higher. The largest fall was 25 kJ/mol. Of 925 searches of outer waters on ions that had several, 1 ended over 25 kJ/mol above their middle one, or the lower of two. Such a stray is left out, but wouldn't be noticed in a complex with a ligand, which nearly always has only one. In 189 reactions with no outer waters, ωB97M-V/def2-QZVPPD was 2.9 kJ/mol from the main method on average (4.2% of their free energies' mean size). In 189 reactions with no outer waters, ωB97M-V by Psi4 was 0.9 kJ/mol from the main method on average (1.3% of their free energies' mean size).", "runs": "The runs below include those on rival forms, whose warnings needn't apply to the forms that are used."}, "results": [{"model": "with 12 outer waters", "equation": "[VO₂(H₂O)₄]⁺ + C₆H₈O₇ ⇌ [VO(C₆H₇O₇)(OH)(H₂O)]⁺ + 3 H₂O", "known_error": "We found too few measured constants of this sort to check it. As a rough guide, this is the check of our binding constants. Against 553 binding constants that were measured, or follow from measured constants, ωB97M-V's values with 12 outer waters were 2.5 powers of ten off on average (50% of their mean size), with a mean error of +1.8.", "scatter": "Independent searches of one solute's outer waters scatter by about 6 kJ/mol, which here is a standard deviation of about 1.3 in the value.", "log₁₀ K of exchange": {"ωB97M-V": 1.4, "PBE0-D3(BJ)": 4.1, "r²SCAN-D4": 3.3}, "agreement": "The 3 methods agree in sign, and span 2.7, or 193% of ωB97M-V's value. They share the structures and the model of the water, whose errors aren't in that spread."}, {"model": "with no outer waters", "equation": "[VO₂(H₂O)₄]⁺ + C₆H₈O₇ ⇌ [VO(C₆H₇O₇)(OH)(H₂O)]⁺ + 3 H₂O", "known_error": "We found too few measured constants of this sort to check it. As a rough guide, this is the check of our binding constants. Against 553 binding constants that were measured, or follow from measured constants, ωB97M-V's values with no outer waters were 9.3 powers of ten off on average (185% of their mean size), with a mean error of +9.3.", "log₁₀ K of exchange": {"ωB97M-V": 3.5, "PBE0-D3(BJ)": 5.0, "r²SCAN-D4": 5.5, "LC-ωPBE-D3(BJ)": 4.6}, "agreement": "The 4 methods agree in sign, and span 2.0, or 57% of ωB97M-V's value. They share the structures and the model of the water, whose errors aren't in that spread.", "in_another_continuum": {"ωB97M-V in C-PCM": 4.0}}], "free_energy's_parts_kJ_per_mol": {"ωB97M-V energy in a vacuum": -43.5, "ωB97M-V SMD solvation": 61.9, "B3LYP-D4 nuclear motion, with spin and symmetry": -38.1, "total with no outer waters": -19.7, "ωB97M-V change to the model with outer waters": 11.5, "total with 12 outer waters": -8.2}, "species": [{"species": "[VO₂(H₂O)₄]⁺", "spin": "singlet", "coordination_number": 6, "shape": "distorted octahedral", "opposite_each_other": ["H₂O and H₂O", "H₂O and O", "H₂O and O"], "bonds_to_the_centre": [{"donor": "O", "B3LYP-D4_lengths_Å": [1.603, 1.603], "ωB97M-V_bond_orders": [1.93, 1.93]}, {"donor": "H₂O", "B3LYP-D4_lengths_Å": [2.057, 2.058, 2.253, 2.256], "ωB97M-V_bond_orders": [0.34, 0.34, 0.18, 0.18]}], "ωB97M-V_charges_e": {"V": 1.41, "H₂O, on average": 0.17, "O, on average": -0.55}, "most_positive_proton": {"on": "O", "ωB97M-V_charge_e": 0.45, "B3LYP-D4_bond_length_Å": 0.973}, "ωB97M-V_levels_eV": {"highest filled": -10.838, "lowest empty": -0.343}, "ωB97M-V_dipole_D": 14.75, "ωB97M-V_SMD_solvation_energy_kJ_per_mol": -408.0, "B3LYP-D4_zero_point_energy_kJ_per_mol": 280.5, "symmetry_number": 2, "searched": {"relaxations by the learned potential": 264, "constitutions ranked by DFT": 20, "forms that DFT began to relax": 6}, "other_forms": [{"form": "[VO₂(H₂O)₃]⁺", "spin": "singlet", "shape": "trigonal bipyramidal", "donors": {"H₂O": 3, "O": 2}, "free_energy_above_it_with_no_outer_waters_kJ_per_mol": {"ωB97M-V": 1.6, "PBE0-D3(BJ)": -1.0, "r²SCAN-D4": 6.1, "LC-ωPBE-D3(BJ)": -2.3}}, {"form": "[VO(OH)₂(H₂O)]⁺", "spin": "singlet", "shape": "tetrahedral", "donors": {"O": 1, "H₂O": 1, "OH": 2}, "free_energy_above_it_with_no_outer_waters_kJ_per_mol": {"ωB97M-V": 14.8, "PBE0-D3(BJ)": 5.2, "r²SCAN-D4": 15.1, "LC-ωPBE-D3(BJ)": 8.6}}], "its_clusters_with_outer_waters": [{"hydrogen_bonds_given_to_the_outer_waters": 8, "hydrogen_bonds_taken_from_them": 4, "ωB97M-V_charge_on_them_e": 0.47, "B3LYP-D4_bonds_to_the_centre_Å": {"O": [1.614, 1.616], "H₂O": [2.021, 2.034, 2.223, 2.29]}, "ωB97M-V_chemical_potential_less_that_with_no_outer_waters_kJ_per_mol": -29.9}, {"hydrogen_bonds_given_to_the_outer_waters": 8, "hydrogen_bonds_taken_from_them": 4, "ωB97M-V_charge_on_them_e": 0.47, "B3LYP-D4_bonds_to_the_centre_Å": {"O": [1.613, 1.618], "H₂O": [2.015, 2.041, 2.238, 2.266]}, "ωB97M-V_chemical_potential_less_that_with_no_outer_waters_kJ_per_mol": -30.5}, {"hydrogen_bonds_given_to_the_outer_waters": 8, "hydrogen_bonds_taken_from_them": 3, "ωB97M-V_charge_on_them_e": 0.52, "B3LYP-D4_bonds_to_the_centre_Å": {"O": [1.615, 1.62], "H₂O": [2.019, 2.035, 2.179, 2.3]}, "ωB97M-V_chemical_potential_less_that_with_no_outer_waters_kJ_per_mol": -39.1}]}, {"species": "C₆H₈O₇", "spin": "singlet", "the_ligands'_movable_protons_are_on": {"alcohol O": 1, "carboxyl O (like atom 4)": 2, "carboxyl O (like atom 2)": 1}, "most_positive_proton": {"on": "O", "ωB97M-V_charge_e": 0.437, "B3LYP-D4_bond_length_Å": 0.977}, "ωB97M-V_most_negative_donor's_charge_e": -0.63, "ωB97M-V_levels_eV": {"highest filled": -10.718, "lowest empty": 0.805}, "ωB97M-V_dipole_D": 6.27, "ωB97M-V_SMD_solvation_energy_kJ_per_mol": -93.7, "B3LYP-D4_zero_point_energy_kJ_per_mol": 398.0, "symmetry_number": 1, "searched": {"relaxations by the learned potential": 528, "constitutions ranked by DFT": 5, "forms that DFT began to relax": 12}, "other_forms": [{"form": "C₆H₈O₇", "spin": "singlet", "the_ligands'_movable_protons_are_on": {"alcohol O": 1, "carboxyl O (like atom 4)": 2, "carboxyl O (like atom 2)": 1}, "conformation": "closed by a hydrogen bond from an acidic OH to another of its oxygens", "free_energy_above_it_with_no_outer_waters_kJ_per_mol": {"ωB97M-V": 4.2, "PBE0-D3(BJ)": 1.1, "r²SCAN-D4": 2.1, "LC-ωPBE-D3(BJ)": 2.2}}], "forms_compared_with_outer_waters": {"about": "Each is from its own search, and as DFT left it. Their free energies are by ωB97M-V and the learned potential's vibrations, and are unsure by about 10 kJ/mol. ", "forms": [{"form": "C₆H₈O₇", "spin": "singlet", "the_ligands'_movable_protons_are_on": {"alcohol O": 1, "carboxyl O (like atom 4)": 2, "carboxyl O (like atom 2)": 1}, "free_energy_kJ_per_mol": 0}, {"form": "C₆H₈O₇", "spin": "singlet", "the_ligands'_movable_protons_are_on": {"alcohol O": 1, "carboxyl O (like atom 4)": 2, "carboxyl O (like atom 2)": 1}, "conformation": "closed by a hydrogen bond from an acidic OH to another of its oxygens", "free_energy_kJ_per_mol": 3}]}, "its_clusters_with_outer_waters": [{"hydrogen_bonds_given_to_the_outer_waters": 3, "hydrogen_bonds_taken_from_them": 6, "ωB97M-V_charge_on_them_e": 0.13, "ωB97M-V_chemical_potential_less_that_with_no_outer_waters_kJ_per_mol": -11.0}, {"hydrogen_bonds_given_to_the_outer_waters": 3, "hydrogen_bonds_taken_from_them": 5, "ωB97M-V_charge_on_them_e": 0.15, "ωB97M-V_chemical_potential_less_that_with_no_outer_waters_kJ_per_mol": -15.3}, {"hydrogen_bonds_given_to_the_outer_waters": 3, "hydrogen_bonds_taken_from_them": 6, "ωB97M-V_charge_on_them_e": 0.14, "ωB97M-V_chemical_potential_less_that_with_no_outer_waters_kJ_per_mol": -0.6}]}, {"species": "[VO(C₆H₇O₇)(OH)(H₂O)]⁺", "spin": "singlet", "coordination_number": 6, "shape": "distorted octahedral", "opposite_each_other": ["H₂O and alcohol O of C₆H₇O₇", "O and carboxyl O (like atom 2) of C₆H₇O₇", "OH and carboxyl O (like atom 4) of C₆H₇O₇"], "bonds_to_the_centre": [{"donor": "alcohol O of C₆H₇O₇", "B3LYP-D4_lengths_Å": [1.802], "ωB97M-V_bond_orders": [0.88]}, {"donor": "carboxyl O (like atom 4) of C₆H₇O₇", "B3LYP-D4_lengths_Å": [2.098], "ωB97M-V_bond_orders": [0.3]}, {"donor": "carboxyl O (like atom 2) of C₆H₇O₇", "B3LYP-D4_lengths_Å": [2.375], "ωB97M-V_bond_orders": [0.13]}, {"donor": "O", "B3LYP-D4_lengths_Å": [1.569], "ωB97M-V_bond_orders": [2.13]}, {"donor": "OH", "B3LYP-D4_lengths_Å": [1.779], "ωB97M-V_bond_orders": [1.01]}, {"donor": "H₂O", "B3LYP-D4_lengths_Å": [2.057], "ωB97M-V_bond_orders": [0.34]}], "ωB97M-V_charges_e": {"V": 1.47, "C₆H₇O₇": -0.03, "OH": -0.28, "O": -0.38, "H₂O": 0.23}, "the_ligands'_movable_protons_are_on": {"carboxyl O (like atom 4)": 2, "carboxyl O (like atom 2)": 1}, "most_positive_proton": {"on": "O", "ωB97M-V_charge_e": 0.455, "B3LYP-D4_bond_length_Å": 0.973}, "ωB97M-V_levels_eV": {"highest filled": -10.945, "lowest empty": -1.152}, "ωB97M-V_dipole_D": 14.09, "ωB97M-V_SMD_solvation_energy_kJ_per_mol": -347.3, "B3LYP-D4_zero_point_energy_kJ_per_mol": 487.3, "symmetry_number": 0.5, "searched": {"relaxations by the learned potential": 308, "constitutions ranked by DFT": 32, "forms that DFT began to relax": 9}, "other_forms": [{"form": "[VO(C₆H₇O₇)(OH)(H₂O)₂]⁺", "spin": "singlet", "shape": "octahedral", "donors": {"alcohol O of C₆H₇O₇": 1, "carboxyl O (like atom 2) of C₆H₇O₇": 1, "OH": 1, "O": 1, "H₂O": 2}, "the_ligands'_movable_protons_are_on": {"carboxyl O (like atom 4)": 2, "carboxyl O (like atom 2)": 1}, "free_energy_above_it_with_no_outer_waters_kJ_per_mol": {"ωB97M-V": 5.6, "PBE0-D3(BJ)": 5.2, "r²SCAN-D4": 4.0, "LC-ωPBE-D3(BJ)": 9.2}}, {"form": "[VO(C₆H₆O₇)(H₂O)₂]⁺", "spin": "singlet", "shape": "octahedral", "donors": {"alcohol O of C₆H₆O₇": 1, "carboxyl O (like atom 4) of C₆H₆O₇": 1, "carboxyl O (like atom 2) of C₆H₆O₇": 1, "H₂O": 2, "O": 1}, "the_ligands'_movable_protons_are_on": {"carboxyl O (like atom 4)": 2}, "free_energy_above_it_with_no_outer_waters_kJ_per_mol": {"ωB97M-V": 11.9, "PBE0-D3(BJ)": 7.6, "r²SCAN-D4": 5.6, "LC-ωPBE-D3(BJ)": 10.9}}], "B3LYP-D4_harmonic_wavenumbers_cm⁻¹": "50 62 66 75 90 114 120 148 152 178 201 214 224 234 249 261 295 305 322 360 383 400 413 446 480 484 498 502 543 573 598 629 644 677 684 690 713 722 748 794 818 896 936 944 945 1066 1080 1093 1162 1195 1200 1218 1222 1274 1289 1317 1366 1382 1407 1448 1477 1569 1654 1723 1772 3066 3072 3128 3135 3652 3668 3712 3717 3729 3790", "B3LYP-D4_atoms_Å": "V 0.000 0.000 0.000; O -0.986 0.735 -1.317; C -1.551 -0.025 -2.361; C -2.847 -0.676 -1.835; C -2.660 -1.381 -0.524; O -1.658 -1.270 0.200; O -3.659 -2.137 -0.168; C -1.855 0.890 -3.545; C -0.603 1.508 -4.126; O -0.764 2.577 -4.906; O 0.513 1.065 -3.939; C -0.548 -1.142 -2.694; O 0.296 -1.448 -1.860; O -0.732 -1.758 -3.831; H -3.277 -1.379 -2.564; H -3.597 0.115 -1.665; H -2.554 1.675 -3.219; H -2.358 0.323 -4.346; O 1.675 0.466 -0.380; O -0.308 0.949 1.211; O 0.734 -1.636 1.008; H 2.051 0.033 -1.169; H -1.694 2.860 -4.969; H 1.601 -1.971 0.717; H 0.138 -2.403 1.075; H -0.092 -2.491 -3.942; H -3.501 -2.545 0.708", "forms_compared_with_outer_waters": {"about": "Each is from its own search, and as DFT left it. Their free energies are by ωB97M-V and the learned potential's vibrations, and are unsure by about 10 kJ/mol. ", "forms": [{"form": "[VO(C₆H₇O₇)(OH)(H₂O)]⁺", "spin": "singlet", "shape": "octahedral", "donors": {"alcohol O of C₆H₇O₇": 1, "carboxyl O (like atom 4) of C₆H₇O₇": 1, "carboxyl O (like atom 2) of C₆H₇O₇": 1, "OH": 1, "O": 1, "H₂O": 1}, "the_ligands'_movable_protons_are_on": {"carboxyl O (like atom 4)": 2, "carboxyl O (like atom 2)": 1}, "free_energy_kJ_per_mol": 0}, {"form": "[VO(C₆H₇O₇)(OH)(H₂O)₂]⁺", "spin": "singlet", "shape": "octahedral", "donors": {"alcohol O of C₆H₇O₇": 1, "carboxyl O (like atom 2) of C₆H₇O₇": 1, "OH": 1, "O": 1, "H₂O": 2}, "the_ligands'_movable_protons_are_on": {"carboxyl O (like atom 4)": 2, "carboxyl O (like atom 2)": 1}, "free_energy_kJ_per_mol": 9}]}, "its_clusters_with_outer_waters": [{"hydrogen_bonds_given_to_the_outer_waters": 6, "hydrogen_bonds_taken_from_them": 4, "ωB97M-V_charge_on_them_e": 0.55, "B3LYP-D4_bonds_to_the_centre_Å": {"alcohol O of C₆H₇O₇": [1.83], "carboxyl O (like atom 4) of C₆H₇O₇": [2.125], "carboxyl O (like atom 2) of C₆H₇O₇": [2.291], "O": [1.579], "OH": [1.769], "H₂O": [2.0]}, "ωB97M-V_chemical_potential_less_that_with_no_outer_waters_kJ_per_mol": -57.7}], "the_first_cluster's_B3LYP-D4_atoms_Å": "V 0.000 0.000 0.000; O -0.974 0.879 -1.275; C -1.855 0.197 -2.142; C -3.185 -0.035 -1.399; C -2.998 -0.725 -0.075; O -1.909 -0.771 0.525; O -4.058 -1.282 0.416; C -2.079 1.041 -3.400; C -0.760 1.376 -4.069; O -0.472 2.634 -4.302; O 0.025 0.492 -4.401; C -1.221 -1.175 -2.420; O -0.339 -1.554 -1.648; O -1.706 -1.891 -3.382; H -3.894 -0.610 -2.010; H -3.644 0.946 -1.191; H -2.635 1.944 -3.124; H -2.685 0.470 -4.119; O 1.640 0.154 -0.645; O 0.021 1.050 1.179; O 0.473 -1.675 0.985; H 1.824 -0.206 -1.567; H -1.152 3.304 -3.950; H 1.264 -2.183 0.619; H -0.239 -2.371 1.142; H -1.229 -2.808 -3.408; H -3.851 -1.812 1.305; O -1.996 -4.661 -0.949; H -2.865 -4.261 -1.190; H -1.417 -4.506 -1.725; O -0.449 -4.114 -3.257; H 0.512 -3.894 -3.068; H -0.456 -4.724 -4.011; O -1.229 -3.648 1.384; H -1.486 -4.035 0.494; H -0.780 -4.362 1.863; O 2.533 -3.013 0.037; H 3.244 -2.325 0.126; H 2.801 -3.750 0.608; O -2.062 4.448 -3.351; H -2.960 4.474 -3.716; H -1.679 5.354 -3.492; O -1.836 3.507 -0.674; H -1.951 3.868 -1.577; H -1.534 2.589 -0.826; O 4.080 -0.809 0.319; H 4.752 -0.625 -0.356; H 3.294 -0.287 0.044; O -0.892 6.866 -3.666; H -1.269 7.555 -3.096; H -0.952 7.231 -4.563; O 2.177 -0.644 -3.118; H 3.004 -0.264 -3.450; H 1.461 -0.232 -3.650; O -3.488 -2.627 2.463; H -2.662 -3.086 2.152; H -4.139 -3.329 2.624; O 2.069 -3.410 -2.714; H 2.117 -2.461 -2.969; H 2.225 -3.388 -1.744; O -4.469 -3.539 -1.531; H -4.458 -3.121 -2.406; H -4.558 -2.794 -0.910"}], "run_times": ["a search by a learned potential (OrbMol-v2, with a cheap continuum), with single points by B3LYP-D4 in C-PCM water in PySCF, 2 runs (3 to 15 atoms): 18 to 154 s each on 8 vCPUs (AMD EPYC).", "relaxation of the likeliest forms by B3LYP-D4 in C-PCM water, in PySCF, 3 runs (15 to 21 atoms): 231 to 549 s each on 8 vCPUs (AMD EPYC).", "a search by a learned potential (OrbMol-v2, with a cheap continuum), with single points and forces by B3LYP-D4 in C-PCM water in PySCF (18 atoms): 190 s on 8 vCPUs (AMD EPYC).", "relaxation of the likeliest forms by B3LYP-D4 in C-PCM water, in PySCF (3 atoms): 17 s on 4 vCPUs (AMD EPYC).", "vibrations by B3LYP-D4 in C-PCM water, in PySCF, 3 runs (3 to 12 atoms): 5 to 285 s each on 4 vCPUs (AMD EPYC).", "def2-TZVPD single points in PySCF, in four functionals in SMD water, and in ωB97M-V also in C-PCM and a vacuum, 12 runs (3 to 21 atoms): 11 to 1,113 s each on 4 vCPUs (AMD EPYC, Intel Xeon).", "vibrations by B3LYP-D4 in C-PCM water, in PySCF, 5 runs (15 to 27 atoms): 190 to 1,841 s each on 16 vCPUs (AMD EPYC).", "a search for forms with more bound waters by a learned potential (OrbMol-v2, with a cheap continuum), with single points by B3LYP-D4 in C-PCM water in PySCF, 2 runs (18 to 33 atoms): 81 to 135 s each on 8 vCPUs (AMD EPYC, Intel Xeon).", "a search of outer waters by a learned potential (OrbMol-v2, with a cheap continuum), 11 runs (51 to 66 atoms): 616 to 1,523 s each on 32 vCPUs (AMD EPYC, Intel Xeon).", "relaxation with outer waters by B3LYP-D4 in C-PCM water, in PySCF, 12 runs (51 to 57 atoms): 641 to 1,266 s each on 16 vCPUs (AMD EPYC, Intel Xeon).", "a search of outer waters by a learned potential (OrbMol-v2, with a cheap continuum), with a closed-shell stand-in for the centre, 5 runs (51 to 66 atoms): 769 to 2,237 s each on 32 vCPUs (AMD EPYC, Intel Xeon).", "vibrations with outer waters by B3LYP-D4 in C-PCM water, in PySCF, 19 runs (51 to 63 atoms): 1,584 to 3,613 s each on 32 vCPUs (AMD EPYC, Intel Xeon).", "def2-TZVPD single points in PySCF, in three functionals in SMD water, 3 runs (51 atoms): 1,116 to 1,316 s each on 16 vCPUs (AMD EPYC, Intel Xeon).", "a search by a learned potential (OrbMol-v2, with a cheap continuum), with single points by B3LYP-D4 in C-PCM water in PySCF (21 atoms): 308 s on 16 vCPUs (AMD EPYC).", "a search by a learned potential (OrbMol-v2, with a cheap continuum), with single points and forces by B3LYP-D4 in C-PCM water in PySCF, 2 runs (21 to 36 atoms): 368 to 1,059 s each on 16 vCPUs (AMD EPYC, Intel Xeon).", "def2-TZVPD single points in PySCF, in three functionals in SMD water, 7 runs (57 to 63 atoms): 830 to 2,994 s each on 32 vCPUs (AMD EPYC, Intel Xeon).", "relaxation of the likeliest forms by B3LYP-D4 in C-PCM water, in PySCF (33 atoms): 1,043 s on 16 vCPUs (AMD EPYC).", "def2-TZVPD single points in PySCF, in four functionals in SMD water, and in ωB97M-V also in C-PCM and a vacuum, 4 runs (27 to 30 atoms): 1,288 to 2,039 s each on 8 vCPUs (AMD EPYC, Intel Xeon).", "vibrations by B3LYP-D4 in C-PCM water, in PySCF (30 atoms): 1,179 s on 32 vCPUs (AMD EPYC).", "relaxation with outer waters by B3LYP-D4 in C-PCM water, in PySCF, 4 runs (63 to 66 atoms): 1,256 to 1,824 s each on 32 vCPUs (AMD EPYC, Intel Xeon).", "def2-TZVPD single points in PySCF, in three functionals in SMD water (66 atoms): 1,490 s on 60 vCPUs (AMD EPYC)."]}